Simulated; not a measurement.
{"material": "amorphous SiO₂/largely crystalline HfO₂ with an oxide layer of 75% Ra and 25% Dy", "family": "dipole layers between amorphous silica and largely crystalline hafnia", "design": {"dopant": "Ra", "codopant": "Dy", "share": 25}, "added_cations_1e14_per_cm2": {"Dy": 1.81, "Ra": 5.44}, "method": "Learned potentials made this structure. NEP89 quenched the two films, and PET-MAD relaxed them, and then, with every mass set to 25 u, melted the middle of the stack at 5000 K, held it at 3200 K for 4.5 ps, cooled it to 1400 K in 9 ps and then to 100 K, and relaxed it. r²SCAN in our DFT code at 500 eV (PAW, Γ point, dipole correction) then relaxed it for up to 12 steps, towards 0.12 eV/Å. Atoms tagged 0 stayed where the potentials put them, and those tagged 2 moved as one body. The undoped stacks' and crystalline oxides' values were calculated beforehand in our DFT code, with the same PAW files. A threshold shift is the vacuum step of a blank, which is the same stack with a layer of HfO₂, less this stack's. The learned potential is poor for open 4f shells, so it melted Y in place of Dy, and only the DFT relaxation tells the two apart. There Dy is trivalent, with its 4f electrons held in the core, so their levels are left out of the gap.", "check_against_measurements": "This method missed its check: for six elements, differences between mean shifts were 0.32 V off, where 0.25 was allowed and predicting no change gives 0.44. That supports a large change's direction, and not its size. The other quantities are unchecked. Measured with Dy alone, in other stacks: about −0.25 V from a 1 nm cap, of which an unknown share reached the interface (Van Elshocht et al., Journal of Vacuum Science and Technology B 27, 209, 2009). No measured shift was compared for Ra.", "limits": "There is no silicon channel, gate metal or fixed charge, and the layer was put at the interface by hand. The potentials have no explicit long-range electrostatics. PET-MAD's energies favour large dipoles more than r²SCAN's do, so it probably exaggerates differences between layers. The slab's free faces can set its gap. The melt's height is fixed by an assumed volume for each oxide, which the added thickness mostly repeats.", "note": "This is one small glass. Its step scatters from glass to glass by 0.6 to 1.2 V, depending on the layer, so only the mean of many is a prediction. A state's shares are as our DFT code divides it among the atoms, and another division would give other shares.", "caution": "Some of these results are doubtful; see the notes after them.", "zero_of_the_shifts": "The blank only adds HfO₂ to HfO₂, which should shift nothing, yet its vacuum step lies 0.26 ± 0.05 V from that of the stack with no layer, for an unknown cause. So the zero of these shifts is unsure by about that much, and those from the blank were mostly more negative than the measured ones.", "threshold_shift_of_all_cells_V": {"mean": -1.025, "standard_error": 0.08, "cells": 124, "mean_from_the_stack_with_no_layer": -0.768}, "r2SCAN": {"vacuum_step_hafnia_less_silica_eV": -0.5, "slab_gap_eV": 3.671, "highest_filled_state_shares": {"O": 0.94, "Si": 0.0, "Hf": 0.04, "Ra": 0.02, "Dy": 0.0}, "lowest_empty_state_shares": {"O": 0.54, "Si": 0.05, "Hf": 0.05, "Ra": 0.35, "Dy": 0.01}, "threshold_shift_V": -0.961, "largest_force_left_eV_per_angstrom": 0.272, "dopants": {"Dy": {"effective_coordination_number": 5.57, "oxygen_bond_angstrom": 2.27, "share_of_its_oxygens_on_Si": 0.17, "share_of_its_oxygens_on_Hf": 0.75}, "Ra": {"effective_coordination_number": 5.8, "oxygen_bond_angstrom": 2.8, "share_of_its_oxygens_on_Si": 0.3, "share_of_its_oxygens_on_Hf": 0.77}}, "Si_O_Si_bridges": 45, "oxygens_on_one_Si": 6, "O_O_bonds": 0}, "structure_from_the_learned_potentials": {"cell_angstrom": [10.5, 10.5, 30.0], "elements": "O Si O O O O O O O O O O O Si Si Si O O Si Si O O O O Si Si O Si Si O Si O Si O O O O Si O Si Si O O O Si O O O O O Si O O O O O O O Si O Si O Si O O Si Si Si Si O O O Hf O O Hf Hf O O O O O O O O O O O O Hf O O O Hf O Hf O O O O O O Hf O Hf O O Hf Hf Hf O O Hf O O O Hf Hf O O O O Hf O Hf Hf O Hf O Hf O Hf O O Hf Hf O O O Hf O O O Hf O O Ra O O O Ra Dy O O Ra Dy O Ra O Ra Ra", "tags": "01100111000100001100110111110001100100111000001010010110000111100011001111121122222111212221111211212221112211212222112211212122112221122211121211111111111111111", "positions_angstrom": [[9.02, 7.674, 6.296], [7.973, 7.888, 12.31], [3.462, 7.584, 10.804], [6.569, 7.898, 8.905], [5.704, 0.952, 7.947], [4.711, 9.866, 11.477], [7.188, 6.518, 12.639], [2.526, 1.73, 10.042], [7.184, 9.766, 6.358], [5.627, 4.313, 5.729], [6.888, 3.154, 7.614], [1.288, 3.213, 11.778], [9.786, 10.264, 6.255], [10.114, 6.482, 6.634], [3.222, 9.884, 6.576], [6.782, 3.162, 5.986], [9.437, 7.834, 13.05], [2.994, 8.78, 13.093], [4.653, 4.762, 6.995], [9.652, 3.538, 6.27], [5.66, 5.976, 10.599], [0.96, 7.51, 11.242], [3.261, 10.345, 8.128], [5.768, 2.638, 10.009], [5.905, 5.602, 12.155], [2.138, 6.892, 10.19], [2.226, 9.793, 10.446], [0.248, 6.952, 12.594], [9.175, 4.836, 8.892], [6.327, 1.685, 5.495], [5.993, 0.391, 6.423], [7.045, 10.166, 10.263], [3.269, 9.059, 11.523], [0.166, 2.249, 6.128], [3.303, 5.57, 6.571], [10.419, 5.406, 12.251], [5.41, 5.811, 7.961], [2.508, 6.942, 6.988], [7.089, 9.235, 12.693], [5.566, 2.65, 11.597], [7.698, 8.863, 9.545], [2.224, 7.022, 8.58], [3.272, 8.268, 6.495], [9.987, 6.098, 8.226], [8.67, 9.215, 6.786], [1.891, 0.118, 5.954], [8.373, 7.995, 10.744], [4.352, 3.371, 7.832], [6.3, 1.305, 12.233], [10.084, 5.055, 5.823], [0.534, 0.724, 6.658], [9.903, 4.203, 10.179], [1.067, 7.062, 6.276], [2.063, 1.065, 12.793], [6.288, 3.966, 12.244], [8.748, 9.251, 8.408], [8.274, 3.358, 5.414], [9.363, 3.619, 7.853], [5.638, 2.512, 8.42], [3.998, 2.674, 12.01], [6.254, 10.254, 11.676], [4.711, 5.776, 13.19], [0.666, 4.528, 11.108], [4.597, 10.316, 5.855], [0.81, 0.624, 8.287], [6.348, 6.304, 9.161], [2.488, 2.08, 11.65], [0.672, 5.292, 14.945], [2.168, 0.381, 9.177], [7.698, 5.417, 9.156], [7.41, 5.142, 16.849], [1.917, 5.296, 10.433], [8.984, 3.899, 16.574], [8.001, 2.472, 15.745], [7.142, 8.864, 20.804], [2.041, 1.007, 24.153], [2.175, 9.919, 20.277], [0.2, 3.964, 20.88], [3.79, 7.406, 24.585], [3.79, 10.213, 24.526], [7.289, 10.215, 24.533], [7.292, 2.156, 24.584], [3.791, 4.963, 24.531], [9.018, 3.058, 18.503], [7.425, 3.853, 20.938], [9.354, 10.151, 18.397], [9.031, 5.01, 22.577], [2.248, 0.472, 18.547], [9.04, 7.731, 22.77], [9.04, 1.009, 24.156], [5.539, 10.258, 22.572], [5.159, 0.239, 18.582], [5.624, 2.37, 19.766], [5.592, 0.513, 20.521], [1.93, 4.297, 14.827], [2.041, 6.258, 24.158], [2.637, 8.287, 16.247], [1.893, 8.366, 19.032], [9.03, 10.258, 22.572], [0.225, 8.981, 20.941], [7.289, 4.966, 24.539], [5.54, 5.01, 22.576], [5.542, 1.008, 24.157], [3.614, 0.956, 20.618], [5.472, 4.373, 20.161], [3.74, 3.581, 20.995], [3.791, 2.154, 24.583], [0.292, 3.594, 23.058], [2.2, 4.202, 17.062], [2.168, 4.599, 20.359], [2.038, 5.005, 22.575], [0.457, 0.388, 15.864], [3.793, 8.843, 23.055], [2.042, 2.479, 22.766], [5.541, 7.731, 22.772], [2.038, 10.254, 22.57], [5.325, 7.517, 20.385], [9.006, 2.679, 20.414], [0.289, 10.213, 24.523], [0.292, 7.406, 24.583], [7.69, 1.058, 20.496], [3.946, 8.943, 20.909], [0.291, 8.843, 23.054], [9.704, 4.622, 14.72], [7.291, 3.599, 23.06], [6.42, 6.853, 17.281], [7.292, 7.407, 24.586], [3.792, 3.594, 23.057], [10.388, 1.151, 20.32], [9.097, 10.077, 20.366], [0.293, 2.154, 24.582], [9.04, 6.26, 24.161], [5.543, 2.481, 22.772], [6.587, 6.111, 19.543], [3.015, 7.236, 17.888], [5.542, 6.259, 24.161], [9.041, 2.482, 22.769], [0.29, 4.964, 24.529], [7.851, 8.072, 17.452], [3.782, 2.041, 18.778], [3.44, 2.483, 16.714], [2.041, 7.728, 22.768], [3.51, 5.703, 16.459], [7.29, 8.848, 23.058], [4.01, 6.064, 20.464], [1.883, 5.65, 18.688], [10.141, 1.968, 13.899], [1.049, 6.712, 14.03], [1.966, 3.095, 18.938], [4.895, 7.792, 18.423], [10.361, 8.416, 16.503], [3.611, 7.102, 14.578], [0.612, 5.786, 16.5], [4.427, 4.118, 18.469], [7.131, 0.096, 17.022], [0.385, 1.393, 17.975], [5.541, 7.39, 15.623], [2.941, 0.273, 15.162], [0.422, 3.14, 16.675], [9.213, 6.323, 20.201], [5.441, 3.936, 15.353]]}, "structure_after_r2SCAN": {"cell_angstrom": [10.5, 10.5, 30.0], "elements": "O Si O O O O O O O O O O O Si Si Si O O Si Si O O O O Si Si O Si Si O Si O Si O O O O Si O Si Si O O O Si O O O O O Si O O O O O O O Si O Si O Si O O Si Si Si Si O O O Hf O O Hf Hf O O O O O O O O O O O O Hf O O O Hf O Hf O O O O O O Hf O Hf O O Hf Hf Hf O O Hf O O O Hf Hf O O O O Hf O Hf Hf O Hf O Hf O Hf O O Hf Hf O O O Hf O O O Hf O O Ra O O O Ra Dy O O Ra Dy O Ra O Ra Ra", "tags": "01100111000100001100110111110001100100111000001010010110000111100011001111121122222111212221111211212221112211212222112211212122112221122211121211111111111111111", "positions_angstrom": [[9.02, 7.674, 6.296], [7.942, 7.919, 12.277], [3.449, 7.635, 10.784], [6.569, 7.898, 8.905], [5.704, 0.952, 7.947], [4.716, 9.924, 11.265], [7.2, 6.534, 12.602], [2.561, 1.749, 9.98], [7.184, 9.766, 6.358], [5.627, 4.313, 5.729], [6.888, 3.154, 7.614], [1.31, 3.256, 11.705], [9.786, 10.264, 6.255], [10.114, 6.482, 6.634], [3.222, 9.884, 6.576], [6.782, 3.162, 5.986], [9.406, 7.918, 12.992], [3.073, 8.922, 13.029], [4.653, 4.762, 6.995], [9.652, 3.538, 6.27], [5.646, 5.993, 10.586], [0.899, 7.576, 11.135], [3.261, 10.345, 8.128], [5.808, 2.664, 9.989], [5.902, 5.634, 12.151], [2.128, 6.944, 10.187], [2.182, 9.807, 10.415], [0.223, 7.049, 12.52], [9.175, 4.836, 8.892], [6.327, 1.685, 5.495], [5.993, 0.391, 6.423], [7.089, 10.22, 10.213], [3.288, 9.132, 11.467], [0.166, 2.249, 6.128], [3.303, 5.57, 6.571], [10.447, 5.469, 12.232], [5.41, 5.811, 7.961], [2.508, 6.942, 6.988], [7.017, 9.248, 12.616], [5.568, 2.7, 11.575], [7.69, 8.877, 9.538], [2.224, 7.022, 8.58], [3.272, 8.268, 6.495], [9.987, 6.098, 8.226], [8.67, 9.215, 6.786], [1.891, 0.118, 5.954], [8.36, 7.997, 10.714], [4.352, 3.371, 7.832], [6.251, 1.327, 12.192], [10.084, 5.055, 5.823], [0.534, 0.724, 6.658], [9.926, 4.243, 10.168], [1.067, 7.062, 6.276], [2.103, 1.106, 12.704], [6.292, 4.004, 12.225], [8.748, 9.251, 8.408], [8.274, 3.358, 5.414], [9.363, 3.619, 7.853], [5.638, 2.512, 8.42], [3.997, 2.78, 11.925], [6.236, 10.297, 11.594], [4.726, 5.853, 13.188], [0.691, 4.589, 11.093], [4.597, 10.316, 5.855], [0.81, 0.624, 8.287], [6.348, 6.304, 9.161], [2.51, 2.13, 11.589], [0.64, 5.641, 14.923], [2.168, 0.381, 9.177], [7.698, 5.417, 9.156], [6.993, 5.288, 16.532], [1.945, 5.35, 10.431], [8.677, 4.165, 16.419], [7.877, 2.672, 15.56], [6.853, 9.152, 20.603], [1.776, 1.292, 23.966], [1.918, 10.142, 20.073], [-0.071, 4.207, 20.724], [3.525, 7.691, 24.397], [3.525, 10.498, 24.338], [7.024, 10.5, 24.346], [7.027, 2.441, 24.396], [3.525, 5.249, 24.343], [8.724, 3.492, 18.364], [7.141, 4.114, 20.774], [9.045, 10.463, 18.16], [8.765, 5.295, 22.39], [1.99, 0.691, 18.357], [8.774, 8.017, 22.582], [8.774, 1.295, 23.968], [5.274, 10.543, 22.384], [4.989, 0.463, 18.34], [5.365, 2.583, 19.604], [5.417, 0.701, 20.283], [1.767, 4.503, 14.734], [1.776, 6.543, 23.97], [2.514, 8.478, 16.041], [1.654, 8.607, 18.807], [8.764, 10.544, 22.384], [-0.04, 9.266, 20.739], [7.023, 5.251, 24.351], [5.274, 5.295, 22.389], [5.276, 1.294, 23.97], [3.41, 1.12, 20.412], [5.196, 4.58, 19.974], [3.482, 3.79, 20.838], [3.525, 2.439, 24.396], [0.026, 3.88, 22.87], [2.093, 4.422, 16.976], [1.885, 4.763, 20.207], [1.773, 5.291, 22.388], [0.301, 0.67, 15.781], [3.527, 9.129, 22.867], [1.776, 2.764, 22.578], [5.275, 8.016, 22.584], [1.773, 10.54, 22.383], [5.039, 7.728, 20.199], [8.732, 2.972, 20.226], [0.023, 10.499, 24.336], [0.026, 7.691, 24.396], [7.449, 1.331, 20.331], [3.656, 9.132, 20.73], [0.026, 9.128, 22.866], [9.585, 5.188, 14.804], [7.025, 3.884, 22.873], [6.178, 7.015, 17.14], [7.027, 7.693, 24.398], [3.526, 3.88, 22.87], [10.103, 1.433, 20.084], [8.838, 10.36, 20.118], [0.027, 2.44, 24.395], [8.774, 6.545, 23.973], [5.278, 2.767, 22.584], [6.28, 6.301, 19.337], [2.751, 7.43, 17.684], [5.276, 6.544, 23.974], [8.775, 2.768, 22.582], [0.024, 5.249, 24.341], [7.74, 8.018, 17.498], [3.543, 2.203, 18.613], [3.172, 2.66, 16.56], [1.775, 8.014, 22.58], [3.584, 5.925, 16.335], [7.025, 9.134, 22.87], [3.768, 6.26, 20.32], [1.727, 5.831, 18.586], [10.285, 2.391, 13.945], [1.078, 6.95, 13.906], [1.724, 3.271, 18.797], [4.618, 8.008, 18.25], [10.18, 8.691, 16.334], [3.686, 7.345, 14.521], [0.857, 6.243, 16.406], [4.097, 4.287, 18.311], [6.868, 0.054, 16.651], [0.143, 1.665, 17.767], [5.523, 7.973, 15.544], [2.817, 0.38, 15.184], [0.189, 3.533, 16.6], [8.876, 6.606, 19.983], [5.164, 3.907, 15.182]]}, "notes_on_the_results": {"known_limit": "Where our DFT code holds a lanthanide's 4f shell in the core, it uses pslibrary's PAW files with an added f projector. That projector was set by agreement with VASP, so a repeat in VASP isn't wholly independent. "}, "run_times": ["melt and quench of 2 cells with the learned potential PET-MAD, 64 runs (161 atoms): 2,037 to 5,938 s each on 4 vCPUs (AMD EPYC, Intel Xeon).", "r²SCAN relaxation in our DFT code, 127 runs (161 atoms): 320 to 2,757 s each on 16 vCPUs (AMD EPYC, Intel Xeon).", "HSE06 single point in our DFT code, 4 runs (161 atoms): 553 to 1,303 s each on 16 vCPUs (AMD EPYC, Intel Xeon)."]}